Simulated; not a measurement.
{"formula": "CsNaTlBr3", "space_group": "P2_1/m", "property": "refractive index and optical absorption", "method": {"name": "r²SCAN+rVV10 by independent particles, moved to HSE06's gap, without excitons, local fields, phonons or spin–orbit coupling", "program": "dft", "known_error": "In our tests on 54 crystals with direct gaps over 1.2 eV, it missed the refractive index measured below the gap by 3% on average, while Abbe numbers were about a quarter too high, and absorption near the edge was often only half the measured."}, "notes": ["If p, d or f levels of Tl form a band edge, spin–orbit coupling mixes them, which can brighten a weak or forbidden transition, though not one that parity forbids, and can shrink the spread between polarisations.", "The onsets share the error of HSE06's gap. In our tests on ten halides of Tl or Pb, HSE06 without spin–orbit coupling missed the measured gap by 0.3 eV on average, either way.", "In our tests on five halides of Tl or Pb, HSE06's gap with the coupling was 0.4 to 1.0 eV narrower than the measured one.", "Coordinates of k are in the reciprocal axes of the conventional cell.", "The remaining notes are on the crystal's structure and ground state.", "Without spin–orbit coupling, the gap in r²SCAN+rVV10 of a halide of Tl or Pb is typically about 10% too narrow.", "With spin–orbit coupling a gap in r²SCAN+rVV10 is usually too narrow, so it needn't be nearer the real one than the gap without."], "caution": "Some of these results are doubtful; see the notes after them.", "values": {"refractive_index_at_long_wavelengths": 1.88, "electronic_permittivity": 3.52, "refractive_index_at_589_nm": 1.94, "refractive_index_at_589_nm_by_polarisation": {"at 9° from a": 1.89, "nearly perpendicular to the ab plane": 1.94, "along b": 1.98}, "birefringence_at_long_wavelengths": 0.07, "birefringence_at_589_nm": 0.083, "abbe_number": 20, "onset_of_direct_absorption_at_1_per_μm_eV": 4.38, "onset_above_band_gap_eV": 0.03, "onset_of_direct_absorption_at_10_per_μm_eV": 4.58, "direct_absorption_at_589_nm_per_μm": 0, "efficiency_of_an_ideal_solar_cell_0.5_μm_thick_by_direct_absorption_percent": 0.0}, "structure": {"cell": {"a": 8.379, "b": 5.283, "c": 10.36, "beta": 113}, "sites": [["Cs", "2e", 0.1792, 0.25, 0.2573], ["Na", "2e", 0.1786, 0.25, 0.6336], ["Tl", "2e", 0.5985, 0.25, 0.1147], ["Br", "2e", 0.1511, 0.25, 0.8972], ["Br", "2e", 0.5513, 0.25, 0.7756], ["Br", "2e", 0.8096, 0.25, 0.4663]], "relaxed_in": "r²SCAN+rVV10", "starting_structure": "a calculated one from the Alexandria database"}, "ground_state": {"method": "r²SCAN+rVV10", "program": "dft", "energy_above_hull_meV_per_atom": 60, "magnetic_order": "none"}, "notes_on_the_results": {"notes": ["Every transition is moved up by 0.45 eV, which makes the least direct gap 4.37 eV, as in HSE06. The band gap in HSE06 is 4.35 eV, and without phonons nothing is absorbed between the two.", "The transition across r²SCAN+rVV10's least direct gap, at a point near k = (0, 0.3, 0.5), is weak: its Kane energy 2|p|²/m is 0.54 eV, as a mean over polarisations. The first transition at that point whose mean Kane energy is 1 eV or more lies 0.34 eV higher.", "Some polarisation reaches 1 per μm at 4.37 eV, and at 4.50 eV all of them do, a spread of 0.14 eV. The first polarisation lies at 40° from c and the last along b, 90° apart.", "Up to 11 eV, the mean ε₂, smoothed by 0.1 eV, has peaks of 5.9 at 5.3 eV, 5.2 at 5.9 eV and 3.6 at 8.6 eV.", "Spin–orbit coupling, which is left out, narrows the least direct gap by 0.42 eV, and may move the onsets by as much.", "The remaining notes are on the crystal's structure and ground state.", "The crystal's relaxation moved far from the starting structure."]}, "run_times": {"this_property": ["HSE06 single point with band energies (12 atoms, 12 k-points, bands at 8 k-points): 27 s on 16 vCPUs (Intel Xeon).", "r²SCAN+rVV10 single point with independent-particle optics (12 atoms, 50 k-points, 124 bands, k·p interpolation between the k-points): 37 s on 4 vCPUs (AMD EPYC).", "r²SCAN+rVV10 single point with independent-particle optics (12 atoms, 50 k-points, 1 k-point for the optics, 34 empty bands): 21 s on 4 vCPUs (AMD EPYC).", "Together these used 11 vCPU-minutes."]}}